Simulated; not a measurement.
{"formula": "SrNi6In6", "space_group": "Immm", "property": "electric field gradients and quadrupole couplings", "method": {"name": "r²SCAN", "program": "our DFT code", "known_error": "In our tests on 74 crystals, 83 quadrupole couplings of various elements lay typically 10% from the measured ones, and within 25% four times in five, though small ones can be far off."}, "notes": ["The gradients are for atoms at rest. Vzz is the tensor's principal value of largest size. A coupling is the size of eQVzz/h, for the isotope's tabulated quadrupole moment Q (Stone, IAEA, INDC(NDS)-0833, 2021). A site's number counts its element's sites in the structure's order.", "Spin–orbit coupling is left out, which can move the gradients at and beside In. In our tests it moved some heavy elements' by next to nothing, and Bi's in Bi₂Se₃ by over half."], "caution": "Some of these results are doubtful; see the notes after them.", "values": {"sites": {"Sr": {"Vzz_1e21_V_per_m2": -2.1, "asymmetry": 0.28, "isotope": "87Sr", "quadrupole_coupling_size_MHz": 15.5, "highest_NQR_line_MHz": 2.57}, "Ni1": {"Vzz_1e21_V_per_m2": 0.94, "asymmetry": 0.79, "isotope": "61Ni", "quadrupole_coupling_size_MHz": 3.68, "highest_NQR_line_MHz": 2.02}, "Ni2": {"Vzz_1e21_V_per_m2": 1.24, "asymmetry": 0.49, "isotope": "61Ni", "quadrupole_coupling_size_MHz": 4.86, "highest_NQR_line_MHz": 2.53}, "In1": {"Vzz_1e21_V_per_m2": 6.57, "asymmetry": 0.33, "Vzz_axis": "along b (along its bonds to In and Sr)", "isotope": "115In", "quadrupole_coupling_size_MHz": 123, "highest_NQR_line_MHz": 20.3}, "In2": {"Vzz_1e21_V_per_m2": -13.5, "asymmetry": 0.73, "Vzz_axis": "along b", "isotope": "115In", "quadrupole_coupling_size_MHz": 252, "highest_NQR_line_MHz": 40.0}, "In3": {"Vzz_1e21_V_per_m2": -16.0, "asymmetry": 0.54, "Vzz_axis": "along b", "isotope": "115In", "quadrupole_coupling_size_MHz": 298, "highest_NQR_line_MHz": 48.5}}}, "structure": {"cell": {"a": 5.299, "b": 8.96, "c": 9.204}, "sites": [["Sr", "2a", 0, 0, 0], ["Ni", "4h", 0, 0.2596, 0.5], ["Ni", "8k", 0.25, 0.25, 0.25], ["In", "4g", 0, 0.3334, 0], ["In", "4i", 0, 0, 0.3435], ["In", "4j", 0.5, 0, 0.1825]], "relaxed_in": "r²SCAN", "starting_structure": "a calculated one from the Alexandria database"}, "ground_state": {"method": "r²SCAN", "program": "our DFT code", "energy_above_hull_meV_per_atom": 96, "magnetic_order": "none"}, "notes_on_the_results": {"notes": ["By Löwdin's projections, In1's p orbital along the axis of Vzz holds 0.69 electrons, and the two across it 0.75 each on average; In2's p orbital along the axis of Vzz holds 0.92 electrons, and the two across it 0.68 each on average; In3's p orbital along the axis of Vzz holds 0.94 electrons, and the two across it 0.70 each on average. These counts move charge from anions to cations, so they compare only between sites with like neighbours, and to about 0.03 electron. In our tests such counts followed large changes of a gradient, but not always those of about 10%.", "The gradient at Ni1 and Ni2 is less sure than the known error says. In our repeats of gradients over 0.3 × 10²¹ V/m² that passed our other checks, our DFT code's and VASP's sizes differed by over a quarter at 17 of 48 sites of Ni and 12 of 44 of Ir, against 4% of all others.", "At Sr, Ni1 and Ni2, a coarser mesh of k-points may change the gradient by up to a quarter, or by 0.04 × 10²¹ V/m² where it is small."]}, "run_times": {"this_property": ["Our DFT code, r²SCAN single point with electric field gradients, 2 runs (13 atoms): 14 s (500 k-points) and 23 s (864 k-points) on 16 vCPUs (AMD EPYC).", "Our DFT code, r²SCAN single point (13 atoms, 500 k-points): 20 s on 16 vCPUs (AMD EPYC).", "Together these used 15 vCPU-minutes."]}}